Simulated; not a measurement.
{"formula": "Y3Sc4Ir4", "space_group": "Immm", "property": "relaxed structure and formation energy", "method": {"name": "r²SCAN", "program": "our DFT code", "known_error": "On alloys and other crystals with few anions or none in our tests, it missed measured formation enthalpies by 0.05 eV per atom and volumes by 1.5% on average. Its competing phases and elements may have used any of our builds. Put on one zero, their energies agreed within 0.13 meV per atom in nine of ten, but about one magnetic run in fifty ended in another state."}, "notes": ["A learned potential took the relaxation's first steps, and DFT finished it. No distortion of lower symmetry was looked for, except any that an order of spins or orbitals brings, so the crystal may be unstable against one.", "The values with spin–orbit coupling rest on a further run, with no atom moved. All the others leave it out. In our tests on six compounds, our DFT code and VASP differed by 0.01 eV per atom on average in the coupling's effect on the formation energy.", "The hull is built from a list of measured and predicted phases of these elements, in the same method. Most of those were relaxed by a learned potential and then loosely by DFT, which in a few left the potential's cell as it was.", "In our tests the cohesive energies of 22 transition metals missed by 0.4 eV per atom on average, and a compound carries its elements' errors in proportion.", "The states at the Fermi level are averaged over about 0.1 eV.", "A label such as Y1 counts that element's sites, in the structure's order.", "The formation energy is relative to hcp Y (ferromagnetic in r²SCAN, unlike the real metal; the moments lower that metal by about 40 meV per Y atom), hcp Sc (ferromagnetic in r²SCAN, unlike the real metal; the moments lower that metal by about 40 meV per Sc atom) and fcc Ir.", "Our list of phases has no other structure of this formula, so none was compared."], "structure": {"cell": {"a": 3.865, "b": 8.248, "c": 14.752}, "sites": [["Y", "2a", 0, 0, 0], ["Y", "4j", 0.5, 0, 0.3927], ["Sc", "8l", 0, 0.3101, 0.332], ["Ir", "4h", 0, 0.2042, 0.5], ["Ir", "4i", 0, 0, 0.2346]], "relaxed_in": "r²SCAN", "before_relaxation": {"source": "a calculated one from the Alexandria database", "space_group": "Immm", "cell": {"a": 3.88, "b": 8.261, "c": 14.839}, "sites": [["Y", "2a", 0, 0, 0], ["Y", "4j", 0.5, 0, 0.3924], ["Sc", "8l", 0, 0.3093, 0.3317], ["Ir", "4h", 0, 0.2049, 0.5], ["Ir", "4i", 0, 0, 0.2348]]}}, "values": {"formation_energy_eV_per_atom": -0.819, "energy_above_hull_meV_per_atom": 77, "cohesive_energy_eV_per_atom": 6.0, "band_gap_eV": 0.0, "states_at_fermi_level_per_eV_per_atom": 0.56, "unenhanced_sommerfeld_coefficient_mJ_per_K2_per_mol_of_atoms": 1.33, "density_g_per_cm3": 8.58, "volume_Å3_per_atom": 21.37, "magnetic_order": "none", "formation_energy_with_spin_orbit_eV_per_atom": -0.806, "band_gap_with_spin_orbit_eV": 0.0, "states_at_fermi_level_with_spin_orbit_per_eV_per_atom": 0.55, "dimensions_of_bonding": 3, "is_polar": false, "nearest_neighbours_Å": {"Sc–Ir": 2.63, "Y–Ir": 3.01}, "neighbours": {"Y1": "6 Ir (4 at 3.11 and 2 at 3.46 Å) and 8 Sc at 3.51 Å", "Y2": "6 Ir (4 at 3.01 and 2 at 3.03 Å), 1 Y at 3.17 Å and 6 Sc (4 at 3.33 and 2 at 3.67 Å)", "Sc": "4 Ir (1 at 2.63, 2 at 2.67 and 1 at 2.93 Å), 3 Sc (1 at 3.13 and 2 at 3.25 Å) and 5 Y (2 at 3.33, 2 at 3.51 and 1 at 3.67 Å)", "Ir1": "2 Sc at 2.63 Å (141° apart) and 6 Y (4 at 3.01 and 2 at 3.11 Å)", "Ir2": "6 Sc (4 at 2.67 and 2 at 2.93 Å) and 3 Y (2 at 3.03 and 1 at 3.46 Å)"}, "shortest_distances_of_other_pairs_Å": {"Ir–Ir": 3.37}, "lowest_mixture_of_other_formulas": [{"formula": "YScIr", "space_group": "Pnma", "share_of_atoms": 0.818, "formation_energy_eV_per_atom": -0.846, "structure_is_by_analogy": true}, {"formula": "ScIr", "space_group": "Pm-3m", "share_of_atoms": 0.182, "formation_energy_eV_per_atom": -1.122, "structure_is_from": "the Materials Project"}], "energy_above_that_mixture_meV_per_atom": 77}, "notes_on_the_results": {"notes": ["No lower state came from starting with parallel or opposed spins."]}, "run_times": {"relaxation_and_ground_state": ["The learned potential PET-MAD, first guess at the structure, which DFT may not use (11 atoms): 13 s on 4 vCPUs (AMD EPYC).", "Our DFT code, r²SCAN single point, 9 runs (11 atoms): from 14 s (192 k-points, light settings) to 37 s (400 k-points) on 4 vCPUs, summing to 3.2 min.", "Our DFT code, r²SCAN single point, 3 runs (spin-polarised, light settings): from 9 s (11 atoms, 135 k-points) to 22 s (22 atoms, 96 k-points) on 16 vCPUs (AMD EPYC), summing to 49 s.", "Our DFT code, r²SCAN relaxation (11 atoms, 192 k-points, 6 steps): 15 s on 16 vCPUs (AMD EPYC).", "Our DFT code, r²SCAN single point with band energies (11 atoms, 225 k-points, bands at 193 k-points): 15 s on 16 vCPUs (AMD EPYC).", "Our DFT code, r²SCAN single point with density of states (11 atoms, 80 k-points, 640-point k-mesh for the density of states): 6 s on 16 vCPUs (AMD EPYC).", "Our DFT code, r²SCAN+SOC single point with density of states (11 atoms, 80 k-points, 640-point k-mesh for the density of states): 26 s on 16 vCPUs (AMD EPYC).", "Together these used 43 vCPU-minutes."]}}